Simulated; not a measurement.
{"step": "SiCl3CH2CHCH2* → CH2CHCH2* + SiCl3*", "face": "δ-Ni₂Si(100)", "about": "Part of a network of reactions for the thermal atomic layer deposition of Ni2Si on itself. The slab was cut from the crystal at rev-vdW-DF2's lattice (a = 5.016, b = 3.715, c = 7.040 Å), and is 6.9 Å thick, with its lowest 44% of atoms held and Ni outermost. In rev-vdW-DF2 it had the lowest surface energy, by only 1 to 3%, of 57 endings of 9 low-index faces that aren't polar, each in its smallest cell, at chemical potentials midway between those of the film's equilibria with its two neighbouring solids. In rev-vdW-DF2's tests of this slab with Cl, CO and an adatom, a finer k-mesh than the energies' moved an energy of adsorption by up to 0.007 eV (0.5%), a wider cell (where the site was the same) by 0.009 eV (0.7%), and more held layers by 0.07 eV (5.0%), where the percentages are of those energies' mean size. The film is taken to be this form of the crystal, though it may grow in another, or be amorphous.", "method": "Plane-wave PAW DFT in our DFT code. rev-vdW-DF2 made the structures and vibrations, from starts that learned potentials proposed, and r²SCAN+rVV10, optB88-vdW and RPBE are single points on those structures. optB88-vdW is close kin to rev-vdW-DF2, so their agreement shows little, and RPBE has no dispersion, so it binds large fragments too weakly. A star marks what is adsorbed. Each fragment is alone in its cell on a clean face, where a film that grows is crowded and rough. Energies are electronic, with no zero-point energy unless they say so. The slab is Ni48Si24, with its lowest 32 atoms held, in a cell of 1.05 nm² by 25 Å, with a dipole correction. Its k-mesh is 2×2 shifted for structures and 3×3 for energies, which are extrapolated from a Gaussian smearing of 0.2 eV. Each energy had a search for lower electronic states. rev-vdW-DF2's also tested for a magnet, and the other methods have spin only where it found one. Wavenumbers are with the slab held still, so by the reduced mass the stretch of a bond to one of its atoms is too low, by up to about half where that atom is much the lighter. Reactants and products are each at their lowest found, and apart, from runs that aren't among those timed here. For a metal complex that any cycle doses, a whole silane, H2, O2, O3 and N2O, that is only among the forms in which it lands from the gas. Free molecules and solids were relaxed in rev-vdW-DF2 too, in cells and meshes of their own, and each method has one cutoff for them and the slab. Atoms count as bonded within 1.22 times the sum of their covalent radii plus 0.1 Å, and hollows of different stacking aren't told apart.", "search": "The learned potential PET-MAD began 18 scans and 40 guesses with the bonds half made, and refined the lowest, which it also tried at 24 other places. Another learned potential climbed from 32 copies of the lowest tops. DFT tried 3 of the lowest paths, and a lower one may exist. Moves between sites and conformers are taken to be faster than the step. One calculator jumped between all these structures, which is the likely cause of any warning on its trajectory's energy.", "known_errors": ["Against 15 barriers of small molecules on Ru, Rh, Ir and NiAl, derived from measurements (three are those of functionals that match molecular beams, one of them RPBE), the mean absolute error was 0.41 eV (46% of the mean size) in rev-vdW-DF2, 0.50 (55%) in r²SCAN+rVV10, 0.35 (39%) in optB88-vdW and 0.16 (18%) in RPBE. On average rev-vdW-DF2 put the 7 from the gas 0.56 eV (77%) too low, the 5 splittings on the surface 0.29 eV (31%) too low and the 3 recombinations 0.28 eV (22%) too high. In rev-vdW-DF2, 29 differences between them of over 0.2 eV (0.87 on average) were 58% off, and 86% had the right sign. So rev-vdW-DF2 missed our pass mark (0.2 eV and 25%, with differences under 50% off and 85% right in sign). RPBE met it. Trends between faces are barely tested. No measured case had a halogen, a precursor or a large ligand, or was on Mo or a silicide.", "A random 162 steps were searched again on PET-MAD alone, about three times as hard and from another seed. In rev-vdW-DF2 its top was over 0.1 eV lower (about 14% of a typical barrier) in 24, and that much higher in 11. Only 10 of the lower ones were converged saddles that lead to the products, and those were at most 0.5 eV lower.", "As a test of the program alone, VASP made r²SCAN+rVV10 single points on the same structures for 1099 steps of smaller fragments without spin. Its barriers differed from our DFT code's by a mean 0.004 eV (0.6% of their mean size), and by at most 0.03."], "outcome": "The top is a saddle that was converged on DFT's forces, with a negative curvature along its mode. DFT relaxations from its two sides gave the structures before and after it. Those could stop at 0.05 eV/Å, so either may be a shelf and no true minimum.", "top_above_the_reactants_eV": {"rev-vdW-DF2": 1.42, "r²SCAN+rVV10": 1.67, "optB88-vdW": 1.43, "RPBE": 1.58, "range": "0.25 eV, 16% of their mean size (0.25 eV without RPBE)"}, "top_above_the_free_molecule_eV": {"rev-vdW-DF2": -0.33, "r²SCAN+rVV10": -0.34, "optB88-vdW": -0.33, "RPBE": 1.18, "range": "1.52 eV, 279% of their mean size (0.01 eV without RPBE)", "signs": "differ, but only by RPBE's"}, "reaction_energy_eV": {"rev-vdW-DF2": -0.7, "r²SCAN+rVV10": -0.7, "optB88-vdW": -0.63, "RPBE": -0.6, "range": "0.10 eV, 15% of their mean size (0.07 eV without RPBE)", "signs": "agree"}, "rates": {"about": "By transition-state theory, at kT/h over the highest in free energy of the top and the two sides, with no tunnelling, diffusion or count of equivalent paths. Where two fragments meet, a constant is per site, and is to be multiplied by both coverages. The adsorbate's atoms vibrate harmonically on a rigid slab, with imaginary modes and those under 50 cm⁻¹ raised to that, which understates the entropy of what is loosely bound.", "°C": [200, 300, 400], "forward": {"rev-vdW-DF2_zero_point_change_to_the_top_eV": -0.06, "rev-vdW-DF2_prefactor_over_the_top_at_300_°C_per_s": "1.4e+13", "log10_rate_constant_per_s": {"rev-vdW-DF2": [-1.5, 1.1, 3.0], "r²SCAN+rVV10": [-4.2, -1.1, 1.1], "optB88-vdW": [-1.6, 1.0, 2.9], "RPBE": [-3.2, -0.3, 1.8], "range": [2.7, 2.2, 1.9], "range_without_RPBE": [2.7, 2.2, 1.9]}}, "backward": {"rev-vdW-DF2_zero_point_change_to_the_top_eV": -0.01, "rev-vdW-DF2_prefactor_over_the_top_at_300_°C_per_s": "3.8e+12", "log10_rate_constant_per_s": {"rev-vdW-DF2": [-9.9, -6.0, -3.2], "r²SCAN+rVV10": [-12.7, -8.3, -5.1], "optB88-vdW": [-9.4, -5.5, -2.8], "RPBE": [-10.6, -6.5, -3.6], "range": [3.3, 2.8, 2.3], "range_without_RPBE": [3.3, 2.8, 2.3]}}, "from_the_gas": {"about": "Of an ideal gas that is trapped at every collision, and then either leaves or takes this step, on 15 sites a nm².", "collisions_per_site_and_s_at_10_Pa": [6100.0, 5500.0, 5100.0], "log10_chance_per_collision": {"rev-vdW-DF2": [-2.5, -2.9, -3.2], "r²SCAN+rVV10": [-2.3, -2.8, -3.1], "optB88-vdW": [-2.5, -2.9, -3.2], "RPBE": [-18.5, -16.2, -14.5], "range": [16.2, 13.4, 11.4], "range_without_RPBE": [0.2, 0.1, 0.1]}}}, "in_rev-vdW-DF2": {"apart": {"SiCl3CH2CHCH2*": "C to 1 Ni (×2); Cl to 1 Ni", "CH2CHCH2*": "C to 1 Ni (×3)", "SiCl3*": "Si to 2 Ni; Cl to 1 Ni"}, "along_the_path": {"before": {"eV_against_the_top_on_the_structures_mesh": -1.36, "parting_C6–Si9_Å": 1.86, "bonded": "C to 1 Ni (×2); Cl to 1 Ni"}, "top": {"eV_against_the_top_on_the_structures_mesh": 0.0, "parting_C6–Si9_Å": 2.44, "bonded": "C to 1 Ni (×2); Cl to 1 Ni (×2)"}, "after": {"eV_against_the_top_on_the_structures_mesh": -1.23, "parting_C6–Si9_Å": 5.41, "bonded": "C to 1 Ni (×3); Cl to 1 Ni (×3)"}}, "at_the_top": {"bonds_to_the_slab_Å": {"C1–Ni(s)": [2.06], "C4–Ni(s)": [2.05], "Cl11–Ni(s)": [2.28], "Cl12–Ni(s)": [2.4]}, "own_bonds_Å": {"C1–C4": 1.42, "C4–C6": 1.42, "Si9–Cl10": 2.12, "Si9–Cl11": 2.25, "Si9–Cl12": 2.24}, "bader_charge_e": -0.49, "bader_charges_e": {"C1": -0.15, "C4": -0.07, "C6": -0.16, "Si9": 1.65, "Cl10": -0.71, "Cl11": -0.65, "Cl12": -0.66}, "work_function_eV": {"clean": 4.95, "with_it": 5.03}, "d_band_centre_of_the_bonded_atoms_when_clean_eV": -1.43, "largest_move_of_a_slab_atom_Å": 0.37, "wavenumbers_cm-1": "247i 39 47 65 73 91 104 125 157 177 180 200 216 314 324 328 407 448 464 740 786 878 899 930 975 1048 1196 1207 1351 1412 1459 3004 3031 3056 3117 3121", "structure_Å": "C1 0.00 0.00 1.87; H2 -1.06 -0.06 2.13; H3 0.54 -0.95 1.90; C4 0.68 1.21 2.16; H5 0.11 2.06 2.55; C6 2.09 1.36 2.04; H7 2.65 0.64 1.45; H8 2.56 2.34 2.16; Si9 3.65 0.09 3.42; Cl10 4.77 -0.71 5.02; Cl11 3.15 -1.82 2.34; Cl12 5.29 0.69 2.02; Ni(s) 0.53 0.95 0.13; Ni(s) 3.22 -1.62 0.07; Ni(s) 5.01 0.27 -0.33"}}, "notes": ["SiCl3CH2CHCH2* is taken as it lands from the gas, with no full bond from its Si to the slab. A form with one may be much lower, and may be the one in which it lands on another face."], "run_times": ["a search for a fragment's poses with the learned potential PET-MAD (84 atoms): 632 s on 16 vCPUs (AMD EPYC).", "a search for a step's saddles with the learned potential PET-MAD (84 atoms): 1,883 s on 16 vCPUs (AMD EPYC).", "rev-vdW-DF2 search for a saddle and its ends in our DFT code, with the learned potential PET-MAD choosing the steps (84 atoms): 1,311 s on 16 vCPUs (Intel Xeon).", "rev-vdW-DF2 relaxation of a slab in our DFT code (72 atoms): 23 s on 16 vCPUs (AMD EPYC).", "rev-vdW-DF2 single point on a slab in our DFT code, with a search for lower electronic states, 3 runs (72 to 84 atoms): 17 to 221 s each on 16 vCPUs (AMD EPYC).", "r²SCAN+rVV10 single point on a slab in our DFT code, with a search for lower electronic states, 2 runs (72 to 84 atoms): 100 to 181 s each on 16 vCPUs (AMD EPYC).", "optB88-vdW single point on a slab in our DFT code, with a search for lower electronic states, 2 runs (72 to 84 atoms): 37 to 42 s each on 16 vCPUs (AMD EPYC).", "RPBE single point on a slab in our DFT code, with a search for lower electronic states, 2 runs (72 to 84 atoms): 30 to 47 s each on 16 vCPUs (AMD EPYC).", "searches for saddles and their ends with a learned potential, and not DFT (84 atoms): 33 s on one shared H100.", "rev-vdW-DF2 force constants of an adsorbate by finite differences in our DFT code, 2 runs (84 atoms): 477 to 667 s each on 16 vCPUs (AMD EPYC, Intel Xeon)."]}